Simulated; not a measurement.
{"formula": "YZn9In2", "space_group": "R-3m", "property": "plasma frequency and Fermi velocity", "method": {"name": "r²SCAN", "program": "The DFT code and BoltzTraP2 26.3.1", "known_error": "In our tests on 28 metals, its plasma frequencies missed the measured ones by 13% in the median and were mostly too high, most of all in the magnets Fe and FeSn, at 1.7 and 2.6 times the measured."}, "notes": ["BoltzTraP2 interpolated the bands from 2128 irreducible k-points. The sums over the Fermi surface are at 300 K, without spin–orbit coupling. The plasma frequency is Drude's, unscreened. All electrons are taken to have one mean free path λ, which isn't calculated. Correlations that make electrons heavier are left out."], "structure": {"cell": {"a": 5.355, "c": 24.735}, "sites": [["Y", "3a", 0, 0, 0], ["Zn", "3b", 0, 0, 0.5], ["Zn", "6c", 0, 0, 0.3319], ["Zn", "18h", 0.1658, 0.8342, 0.25], ["In", "6c", 0, 0, 0.1384]], "relaxed_in": "r²SCAN", "starting_structure": "a calculated one from the Alexandria database"}, "values": {"plasma_frequency_eV": 5.29, "rms_fermi_velocity_1e5_m_per_s": 7.68, "resistivity_times_mean_free_path_1e-16_ohm_m2": 14.4, "lowest_plasma_frequency_eV": 4.47, "highest_plasma_frequency_eV": 5.66, "resistivity_times_mean_free_path_along_best_axis_1e-16_ohm_m2": 12.5, "resistivity_times_mean_free_path_along_worst_axis_1e-16_ohm_m2": 20.6}, "ground_state": {"method": "r²SCAN", "program": "dft", "energy_above_hull_meV_per_atom": 101, "magnetic_order": "none"}, "notes_on_the_results": {"notes": ["The plasma frequency is 5.66 eV in the ab plane and 4.47 along c, with a root mean square of 5.29. On their own k-mesh, these sums have 0.31 states per eV and atom at the Fermi level.", "The resistivity times λ is 12.5 × 10⁻¹⁶ Ω m² in the ab plane and 20.6 along c, with a harmonic mean of 14.4."]}, "run_times": {"this_property": ["r²SCAN single point with band energies (12 atoms, 256 k-points, bands at 48 k-points): 15 s on 4 vCPUs (Intel Xeon).", "r²SCAN single point with band energies, 8 runs (12 atoms, 256 k-points): from 10 s (bands at 132 k-points) to 55 s (bands at 2,128 k-points) on 16 vCPUs, summing to 2.9 min.", "BoltzTraP2, band interpolation and Boltzmann transport, 5 runs (12 atoms, 7 bands): from 8 s (48 irreducible k-points) to 33 s (2,128 irreducible k-points) on 4 vCPUs (Intel Xeon), summing to 74 s.", "Together these used 53 vCPU-minutes."]}}